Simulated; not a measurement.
{"formula": "Gd2CoSn4", "space_group": "Amm2", "property": "electric field gradients and quadrupole couplings", "method": {"name": "r²SCAN", "program": "dft", "known_error": "In our tests on 74 crystals, none a known magnet or with a U, 83 quadrupole couplings lay typically 10% from the measured ones, but small ones can be far off, and in four salts with nearly degenerate d orbitals Fe's Mössbauer splittings were mostly 1.6 to 3 times too large."}, "notes": ["The gradients are for atoms at rest. Vzz is the tensor's principal value of largest size. A coupling is the size of eQVzz/h, for the isotope's tabulated quadrupole moment Q (Stone, IAEA, INDC(NDS)-0833, 2021). A site's number counts its element's sites in the structure's order.", "Spin–orbit coupling is left out, which can move the gradients at and beside Gd and Sn. In our tests it moved some heavy elements' by next to nothing, and Bi's in Bi₂Se₃ by over half.", "The gradient at Gd1 and Gd2 is less sure than the known error says: in our tests on three metals, Gd's was 0.4 to 1.6 times the measured one.", "The gradients are those of the magnetic state, whose order, uneven filling of the orbitals or slight distortion can give a site a gradient or an asymmetry that the structure's symmetry forbids. Where it makes a site's atoms differ, the largest is given. An NQR line leaves out the hyperfine field of that order, which would split it.", "The remaining notes are on the crystal's structure and ground state.", "r²SCAN puts the magnetic metals Cr, Fe and Co too low in energy beside many of their compounds, so one that has been made can seem unstable, most of all where that element is among its competing phases.", "r²SCAN can give a metal moments that are too large, or that the real one lacks, and can choose the wrong order."], "caution": "Some of these results are doubtful; see the notes after them.", "structure": {"cell": {"a": 4.45, "b": 4.459, "c": 17.035}, "sites": [["Gd", "2a", 0, 0, 0], ["Gd", "2b", 0.5, 0, 0.209], ["Co", "2a", 0, 0, 0.7959], ["Sn", "2a", 0, 0, 0.363], ["Sn", "2a", 0, 0, 0.6516], ["Sn", "2b", 0.5, 0, 0.5389], ["Sn", "2b", 0.5, 0, 0.8616]], "relaxed_in": "r²SCAN", "starting_structure": "a calculated one, made by putting other elements into a structure from the Materials Project or the Crystallography Open Database and relaxing it with the learned potential PET-OMat"}, "values": {"sites": {"Gd1": {"Vzz_1e21_V_per_m2": 1.24, "asymmetry": 0.3, "isotope": "155Gd", "quadrupole_coupling_size_MHz": 38.2, "highest_NQR_line_MHz": 19.4}, "Gd2": {"Vzz_1e21_V_per_m2": 2.1, "asymmetry": 0.5, "isotope": "155Gd", "quadrupole_coupling_size_MHz": 64.6, "highest_NQR_line_MHz": 33.6}, "Co": {"Vzz_1e21_V_per_m2": -2.65, "asymmetry": 0.85, "Vzz_axis": "at 15° to its shortest bond (to Sn)", "isotope": "59Co", "quadrupole_coupling_size_MHz": 27.0, "highest_NQR_line_MHz": 5.32}, "Sn1": {"Vzz_1e21_V_per_m2": 25.5, "asymmetry": 0.19}, "Sn2": {"Vzz_1e21_V_per_m2": 7.69, "asymmetry": 0.44}, "Sn3": {"Vzz_1e21_V_per_m2": -17.2, "asymmetry": 0.78}, "Sn4": {"Vzz_1e21_V_per_m2": 25.5, "asymmetry": 0.11}}}, "ground_state": {"method": "r²SCAN", "program": "dft", "energy_above_hull_meV_per_atom": 35, "magnetic_order": "antiferromagnetic", "kind_of_order_is_decided_in_this_method": false}, "notes_on_the_results": {"notes": ["By Löwdin's projections, Co's d orbitals hold 8.04 electrons, and dxy + dx²−y² − (dxz + dyz)/2 − dz² is −0.12, with z along the axis of Vzz. These counts move charge from anions to cations, so they compare only between sites with like neighbours, and to about 0.03 electron. A positive imbalance makes Vzz more positive, but uneven p orbitals, which aren't counted, often outweigh it.", "At Gd1, Gd2, Sn1, Sn2, Sn3 and Sn4, a coarser mesh of k-points may change the gradient by up to a quarter, or by 0.04 × 10²¹ V/m² where it is small.", "Where the asymmetry is near 1, Vzz's sign and axis say little.", "The remaining notes are on the crystal's structure and ground state.", "The magnetic order is undecided, since the lowest states are too close to rank with confidence.", "In its magnetic order, a distortion shifts atoms by up to 0.02 Å, which is averaged out in the structure that is given."]}, "run_times": {"this_property": ["r²SCAN single point with electric field gradients, 2 runs (14 atoms, spin-polarised): 2.6 min (294 k-points) and 3.9 min (560 k-points) on 16 vCPUs (Intel Xeon).", "r²SCAN single point (14 atoms, 288 k-points, spin-polarised): 2.7 min on 16 vCPUs (Intel Xeon).", "Together these used 2.5 vCPU-hours."]}}